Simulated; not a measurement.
{"formula": "NaCu3TiSe4", "space_group": "P-43m", "property": "electric field gradients and quadrupole couplings", "method": {"name": "r²SCAN", "program": "dft", "known_error": "In our tests on 74 crystals, 83 quadrupole couplings of various elements lay typically 10% from the measured ones, and within 25% four times in five, though small ones can be far off."}, "notes": ["The gradients are for atoms at rest. Vzz is the tensor's principal value of largest size. A coupling is the size of eQVzz/h, for the isotope's tabulated quadrupole moment Q (Stone, IAEA, INDC(NDS)-0833, 2021).", "The remaining notes are on the crystal's structure and ground state.", "r²SCAN puts Cu's and Ag's filled d levels too high, so such a compound's gap is typically 0.6 to 1.1 eV too narrow, and can close."], "values": {"sites": {"Na": {"Vzz_1e21_V_per_m2": 0.0}, "Cu": {"Vzz_1e21_V_per_m2": -1.17, "asymmetry": 0.0, "Vzz_axis": "along ⟨100⟩", "isotope": "63Cu", "quadrupole_coupling_size_MHz": 6.2, "highest_NQR_line_MHz": 3.1}, "Ti": {"Vzz_1e21_V_per_m2": 0.0}, "Se": {"Vzz_1e21_V_per_m2": -10.2, "asymmetry": 0.0}}}, "structure": {"cell": {"a": 5.859}, "sites": [["Na", "1a", 0, 0, 0], ["Cu", "3c", 0, 0.5, 0.5], ["Ti", "1b", 0.5, 0.5, 0.5], ["Se", "4e", 0.2661, 0.2661, 0.2661]], "relaxed_in": "r²SCAN", "starting_structure": "a calculated one from the Materials Project"}, "ground_state": {"method": "r²SCAN", "program": "dft", "energy_above_hull_meV_per_atom": 0, "magnetic_order": "none"}, "notes_on_the_results": {"notes": ["Among the atoms of Cu, Vzz lies along 3 different directions.", "By Löwdin's projections, Cu's d orbitals hold 9.80 electrons, and dxy + dx²−y² − (dxz + dyz)/2 − dz² is +0.03, with z along the axis of Vzz. These counts move charge from anions to cations, so they compare only between sites with like neighbours, and to about 0.03 electron. A positive imbalance makes Vzz more positive, but uneven p orbitals, which aren't counted, often outweigh it."]}, "run_times": {"this_property": ["r²SCAN single point with electric field gradients (9 atoms, 256 k-points): 22 s on 4 vCPUs (Intel Xeon).", "r²SCAN single point (9 atoms, 256 k-points): 28 s on 4 vCPUs (Intel Xeon).", "Together these used 3.3 vCPU-minutes."]}}